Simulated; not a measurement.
{"formula": "FePt5Bi", "space_group": "P4/mmm", "property": "magnetic ground state among collinear orders", "method": {"name": "r²SCAN", "program": "dft", "known_error": "On metals of V to Ni other than oxides and halides in our tests, it told rightly whether a magnet has a net moment or is an antiferromagnet in 82 of 96, made strong magnets' net moments 14% too large on average, and gave moments to 13 of 22 that have no magnetic order. Its competing phases and elements may have used any of our builds. Put on one zero, their energies agreed within 0.13 meV per atom in nine of ten, but about one magnetic run in fifty ended in another state."}, "notes": ["The moments are spins alone, and a site's is that within a sphere whose radius is about 0.4 of its atom's shortest bond.", "A label such as Pt1 counts that element's sites, in the structure's order.", "The values with spin–orbit coupling rest on a further run, with no atom moved and the spins started along c. All the others leave it out.", "r²SCAN puts the magnetic metals Cr, Fe and Co too low in energy beside many of their compounds, so one that has been made can seem unstable, most of all where that element is among its competing phases.", "Plain r²SCAN's moments in the antiferromagnetic metals that we tested were about right where the measured ones are large, but 1 to 2 μB too high where those are about 2 μB or less. Plain r²SCAN also gives moments, small or large, to many metals that have no magnetic order."], "caution": "Some of these results are doubtful; see the notes after them.", "structure": {"cell": {"a": 3.926, "c": 7.903}, "sites": [["Fe", "1a", 0, 0, 0], ["Pt", "1c", 0.5, 0.5, 0], ["Pt", "4i", 0, 0.5, 0.2399], ["Bi", "1d", 0.5, 0.5, 0.5]], "relaxed_in": "r²SCAN", "starting_structure": "a calculated one from the Alexandria database"}, "values": {"magnetic_order": "antiferromagnetic", "kind_of_order_is_decided_in_this_method": true, "net_moment_μB_per_formula_unit": 0.0, "site_moments_μB": {"Fe": [3.6, -3.6], "Pt1": [0.25, -0.25], "Pt2": [0.19, -0.19]}, "with_spin_orbit": {"sizes_of_spin_moments_μB": {"Fe": 3.58, "Pt": 0.2}}, "without_it_on_the_same_k_points": {"sizes_of_spin_moments_μB": {"Fe": 3.6, "Pt": 0.2}}, "list_of_orders": [{"order": "the ground state's order (spins opposed in none of the Fe–Fe pairs at 3.93 Å and all at 7.90 Å)", "energy_meV_per_magnetic_atom": -72}, {"order": "spins opposed in half of the Fe–Fe pairs at 3.93 Å and all at 7.90 Å", "energy_meV_per_magnetic_atom": -37}, {"order": "spins opposed in half of the Fe–Fe pairs at 3.93 Å and none at 7.90 Å", "energy_meV_per_magnetic_atom": -23}, {"order": "parallel spins", "energy_meV_per_magnetic_atom": 0}, {"order": "spins opposed in all of the Fe–Fe pairs at 3.93 Å and all at 7.90 Å", "energy_meV_per_magnetic_atom": 27}]}, "ground_state": {"method": "r²SCAN", "program": "dft", "energy_above_hull_meV_per_atom": 63}, "notes_on_the_results": {"notes": ["By their coarse meshes of k-points, the list's energies can be several meV off.", "Spins are parallel out to 7.85 Å, and opposed in all of the Fe–Fe pairs at 7.90 Å and in none at 8.78 Å. The spins form alternating (001) layers, 7.9 Å apart.", "This is the lowest state found from eight collinear starts. The list's distances and energies, per Fe, are from rougher runs with fewer k-points, on the structure relaxed from parallel spins. With the full k-points, and relaxed only where that promised a gain, this state lies 72 meV per Fe below parallel spins. Relaxing this order promised next to no gain, so its structure is the one to which the parallel start relaxed. The list leaves out further states, from +43 up."]}}